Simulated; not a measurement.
{"formula": "NaLiPd2F6", "space_group": "R3", "property": "band gap", "method": {"name": "HSE06, without phonons or spin–orbit coupling", "program": "dft", "known_error": "In our one test on a magnet of a 4d or 5d metal HSE06's gap was about 2 eV wider than the measured one, and in 44 magnetic insulators of 3d metals it missed by 0.7 eV on average."}, "notes": ["The least direct gap is taken within one spin.", "Excitations within a partly filled d shell can absorb light far below this gap.", "Coordinates of k are in the reciprocal axes of the conventional cell.", "The remaining notes are on the crystal's structure and ground state.", "r²SCAN can choose the wrong magnetic order, or give one to a crystal that really has none."], "structure": {"cell": {"a": 5.434, "c": 14.89}, "sites": [["Na", "3a", 0, 0, 0], ["Li", "3a", 0, 0, 0.4985], ["Pd", "3a", 0, 0, 0.297], ["Pd", "3a", 0, 0, 0.8004], ["F", "9b", 0.0148, 0.3416, 0.5543], ["F", "9b", 0.0291, 0.6477, 0.0607]], "relaxed_in": "r²SCAN", "starting_structure": "a calculated one from the Alexandria database"}, "values": {"band_gap_eV": 3.79, "gap_type": "indirect", "valence_top_at": "zone-boundary point k = (0.5, 0, 0.5)", "conduction_bottom_at": "zone-boundary point k = (0, 0.5, 1)", "least_direct_gap_eV": 3.88, "least_direct_gap_at": "zone-boundary point k = (0, 0.5, 1)"}, "ground_state": {"method": "r²SCAN", "program": "dft", "energy_above_hull_meV_per_atom": 31, "band_gap_eV": 2.03, "magnetic_order": "ferrimagnetic"}, "notes_on_the_results": {"notes": ["Both edges belong to the spin of the negative moments.", "The remaining notes are on the crystal's structure and ground state.", "Its opposed Pd moments are equal, as in an antiferromagnet, and it counts as ferrimagnetic only because no symmetry relates their sites."]}, "run_times": {"this_property": ["HSE06 single point with band energies (10 atoms, 4×4×4 k-mesh, bands at 2 k-points, spin-polarised): 29 s on 16 vCPUs (AMD EPYC)."]}}